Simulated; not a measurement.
{"material": "amorphous SiO₂/largely crystalline HfO₂ with an oxide layer of 75% Ti and 25% Tb", "family": "dipole layers between amorphous silica and largely crystalline hafnia", "design": {"dopant": "Tb", "codopant": "Ti", "share": 75}, "added_cations_1e14_per_cm2": {"Tb": 1.81, "Ti": 5.44}, "method": "Learned potentials made this structure. NEP89 quenched the two films, and PET-MAD relaxed them, and then, with every mass set to 25 u, melted the middle of the stack at 5000 K, held it at 3200 K for 4.5 ps, cooled it to 1400 K in 9 ps and then to 100 K, and relaxed it. r²SCAN in our DFT code at 500 eV (PAW, Γ point, dipole correction) then relaxed it for up to 12 steps, towards 0.12 eV/Å. Atoms tagged 0 stayed where the potentials put them, and those tagged 2 moved as one body. The undoped stacks' and crystalline oxides' values were calculated beforehand in our DFT code, with the same PAW files. A threshold shift is the vacuum step of a blank, which is the same stack with a layer of HfO₂, less this stack's. The learned potential is poor for open 4f shells, so it melted Y in place of Tb, and only the DFT relaxation tells the two apart. There Tb is trivalent, with its 4f electrons held in the core, so their levels are left out of the gap.", "check_against_measurements": "This method missed its check: for six elements, differences between mean shifts were 0.32 V off, where 0.25 was allowed and predicting no change gives 0.44. That supports a large change's direction, and not its size. The other quantities are unchecked. No measured shift was compared for Tb. Measured with Ti alone, in other stacks: about +0.25 V for 1 nm of its oxide (Maeng et al., Applied Physics Letters 96, 082905, 2010).", "limits": "There is no silicon channel, gate metal or fixed charge, and the layer was put at the interface by hand. The potentials have no explicit long-range electrostatics. PET-MAD's energies favour large dipoles more than r²SCAN's do, so it probably exaggerates differences between layers. The slab's free faces can set its gap. The melt's height is fixed by an assumed volume for each oxide, which the added thickness mostly repeats.", "note": "This is one small glass. Its step scatters from glass to glass by 0.6 to 1.2 V, depending on the layer, so only the mean of many is a prediction. A state's shares are as our DFT code divides it among the atoms, and another division would give other shares.", "caution": "Some of these results are doubtful; see the notes after them.", "zero_of_the_shifts": "The blank only adds HfO₂ to HfO₂, which should shift nothing, yet its vacuum step lies 0.26 ± 0.05 V from that of the stack with no layer, for an unknown cause. So the zero of these shifts is unsure by about that much, and those from the blank were mostly more negative than the measured ones. This layer's mean shift is negative from the blank and positive from the stack with no layer, so the calculation doesn't show which way it moves a threshold.", "threshold_shift_of_all_cells_V": {"mean": -0.127, "standard_error": 0.06, "cells": 128, "mean_from_the_stack_with_no_layer": 0.138}, "r2SCAN": {"vacuum_step_hafnia_less_silica_eV": -1.094, "slab_gap_eV": 3.285, "highest_filled_state_shares": {"O": 0.96, "Si": 0.0, "Hf": 0.04, "Ti": 0.0, "Tb": 0.0}, "lowest_empty_state_shares": {"O": 0.2, "Si": 0.01, "Hf": 0.01, "Ti": 0.78, "Tb": 0.01}, "threshold_shift_V": -0.696, "largest_force_left_eV_per_angstrom": 0.084, "dopants": {"Tb": {"effective_coordination_number": 5.62, "oxygen_bond_angstrom": 2.279, "share_of_its_oxygens_on_Si": 0.64, "share_of_its_oxygens_on_Hf": 0.18}, "Ti": {"effective_coordination_number": 4.22, "oxygen_bond_angstrom": 1.867, "share_of_its_oxygens_on_Si": 0.38, "share_of_its_oxygens_on_Hf": 0.5}}, "Si_O_Si_bridges": 40, "oxygens_on_one_Si": 17, "O_O_bonds": 0}, "structure_from_the_learned_potentials": {"cell_angstrom": [10.5, 10.5, 29.0], "elements": "O O Si O Si O Si O O O O Si O Si O O Si O O O O O O Si O O O O Si O O O Si Si Si O O Si O O Si O Si O O Si Si O O Si O Si Si O Si Si O O O O O O O O O O O Si O O Si Si Hf O O Hf O Hf Hf O O O O O O Hf O Hf O O O O O Hf Hf O Hf Hf O O Hf Hf O O Hf Hf Hf O O Hf O Hf O O O O O O Hf Hf O O O Hf O Hf O O O O O O O O O O O O Hf O O O Hf Hf O Ti O O O Ti O O O Ti Ti O Ti O Tb O O O O O Tb Ti O", "tags": "11100011000100101010111111001111011110100100110001010000101110011011010122222211221222221121222212211121121121211122221212121121112111112112112111111111111111111111111", "positions_angstrom": [[6.708, 2.849, 10.423], [2.866, 5.678, 9.958], [10.319, 5.52, 11.878], [10.055, 2.446, 9.001], [4.059, 4.326, 6.051], [10.076, 6.903, 7.843], [2.181, 6.824, 10.822], [10.376, 4.533, 13.189], [9.13, 8.247, 5.964], [6.52, 6.773, 7.806], [8.006, 0.011, 5.896], [4.476, 8.742, 10.776], [5.602, 4.932, 5.985], [1.937, 6.441, 5.743], [10.059, 8.956, 14.522], [5.473, 0.71, 6.634], [7.299, 5.877, 11.954], [7.048, 4.171, 8.038], [1.187, 6.393, 12.012], [9.766, 10.467, 7.749], [8.895, 0.33, 10.183], [5.585, 7.963, 9.929], [3.783, 9.722, 9.719], [3.159, 0.734, 9.506], [4.785, 4.124, 9.611], [10.439, 4.633, 10.513], [3.003, 5.303, 5.205], [2.064, 6.485, 7.369], [6.481, 6.527, 16.162], [4.817, 3.074, 12.437], [4.269, 1.586, 10.35], [2.993, 8.245, 14.307], [3.913, 1.186, 6.478], [8.774, 9.263, 10.748], [6.41, 4.191, 9.561], [6.81, 10.197, 14.223], [6.859, 2.714, 14.358], [9.46, 9.825, 6.259], [6.974, 5.466, 10.38], [7.665, 1.368, 8.091], [1.809, 9.397, 6.001], [8.204, 8.143, 9.702], [6.841, 5.403, 6.983], [6.835, 9.361, 8.01], [8.39, 9.278, 16.574], [0.504, 3.128, 10.148], [6.793, 7.977, 8.865], [0.389, 10.054, 5.476], [3.007, 0.001, 5.768], [6.485, 10.078, 12.625], [3.948, 2.685, 5.759], [3.264, 4.367, 9.121], [1.074, 7.456, 8.204], [0.328, 6.162, 5.438], [9.141, 1.09, 8.766], [9.542, 6.713, 6.316], [0.19, 2.308, 11.523], [3.537, 4.511, 7.532], [7.706, 9.292, 11.962], [6.35, 1.035, 12.0], [1.298, 7.641, 9.762], [3.166, 1.264, 7.923], [1.465, 8.93, 7.564], [1.293, 3.623, 19.811], [3.412, 7.69, 11.462], [2.218, 7.992, 5.239], [9.736, 1.414, 17.913], [5.46, 2.171, 11.263], [8.254, 5.712, 6.203], [1.686, 0.646, 10.16], [6.946, 0.243, 7.14], [9.114, 2.61, 16.803], [9.876, 8.758, 23.357], [2.872, 2.261, 21.788], [8.121, 4.665, 23.784], [8.125, 0.85, 22.269], [9.87, 2.263, 21.786], [4.623, 0.85, 22.272], [4.625, 5.068, 17.944], [6.124, 4.128, 18.976], [2.873, 7.508, 21.772], [1.124, 9.902, 23.789], [4.701, 8.7, 19.624], [8.127, 9.907, 23.79], [9.874, 4.981, 21.969], [6.375, 8.759, 23.361], [6.373, 10.235, 21.98], [1.126, 6.096, 22.252], [5.639, 7.63, 15.36], [9.794, 3.824, 17.848], [4.621, 9.906, 23.795], [6.546, 0.837, 18.08], [9.879, 7.509, 21.769], [2.875, 3.514, 23.37], [6.374, 3.517, 23.365], [8.122, 2.221, 23.741], [9.64, 7.672, 16.22], [9.872, 3.515, 23.368], [9.876, 10.235, 21.974], [6.459, 6.603, 17.855], [2.737, 2.292, 19.575], [4.65, 7.311, 13.684], [4.626, 2.219, 23.745], [3.614, 3.353, 17.934], [6.217, 7.59, 19.705], [1.124, 0.85, 22.268], [8.082, 4.862, 18.47], [8.325, 3.556, 19.934], [1.124, 7.46, 23.728], [9.765, 7.584, 19.694], [1.124, 4.659, 23.785], [1.69, 9.573, 14.742], [9.357, 0.736, 13.251], [2.625, 0.71, 15.403], [6.374, 4.982, 21.964], [8.127, 7.466, 23.723], [6.369, 2.261, 21.785], [2.876, 4.979, 21.971], [3.014, 7.485, 19.564], [8.125, 6.099, 22.25], [1.082, 1.042, 20.079], [4.626, 4.663, 23.786], [8.12, 6.241, 20.115], [2.874, 8.757, 23.36], [8.167, 1.024, 20.126], [8.294, 10.319, 18.373], [1.12, 2.216, 23.742], [4.651, 6.12, 20.067], [2.159, 1.366, 17.811], [4.633, 1.569, 20.097], [6.376, 7.512, 21.771], [5.661, 5.095, 16.128], [9.458, 6.634, 17.97], [2.311, 9.255, 18.966], [4.401, 5.402, 13.789], [3.255, 6.458, 17.898], [4.628, 7.466, 23.723], [0.419, 6.253, 15.489], [6.503, 2.241, 19.641], [2.874, 10.234, 21.976], [10.13, 9.432, 18.97], [7.821, 8.763, 19.506], [4.625, 6.098, 22.251], [10.121, 2.608, 19.672], [1.563, 10.488, 12.939], [0.487, 4.586, 14.988], [7.583, 3.112, 17.136], [1.084, 6.78, 20.074], [6.303, 6.995, 12.5], [0.504, 0.368, 11.637], [4.541, 2.662, 15.395], [0.883, 9.215, 16.646], [8.911, 6.306, 11.927], [1.164, 10.248, 18.203], [5.398, 3.835, 13.992], [9.644, 3.368, 15.378], [8.744, 10.254, 14.642], [10.254, 9.152, 11.347], [6.31, 1.444, 15.947], [2.039, 3.339, 9.534], [8.028, 6.52, 15.717], [7.181, 4.56, 12.886], [8.602, 1.225, 15.78], [5.061, 9.328, 12.225], [8.72, 2.876, 13.296], [2.907, 2.301, 16.238], [1.903, 3.615, 15.509]]}, "structure_after_r2SCAN": {"cell_angstrom": [10.5, 10.5, 29.0], "elements": "O O Si O Si O Si O O O O Si O Si O O Si O O O O O O Si O O O O Si O O O Si Si Si O O Si O O Si O Si O O Si Si O O Si O Si Si O Si Si O O O O O O O O O O O Si O O Si Si Hf O O Hf O Hf Hf O O O O O O Hf O Hf O O O O O Hf Hf O Hf Hf O O Hf Hf O O Hf Hf Hf O O Hf O Hf O O O O O O Hf Hf O O O Hf O Hf O O O O O O O O O O O O Hf O O O Hf Hf O Ti O O O Ti O O O Ti Ti O Ti O Tb O O O O O Tb Ti O", "tags": "11100011000100101010111111001111011110100100110001010000101110011011010122222211221222221121222212211121121121211122221212121121112111112112112111111111111111111111111", "positions_angstrom": [[6.781, 2.751, 10.366], [2.923, 5.617, 9.963], [10.459, 5.406, 11.886], [10.055, 2.446, 9.001], [4.059, 4.326, 6.051], [10.076, 6.903, 7.843], [2.248, 6.776, 10.807], [10.595, 4.369, 13.144], [9.13, 8.247, 5.964], [6.52, 6.773, 7.806], [8.006, 0.011, 5.896], [4.516, 8.686, 10.808], [5.602, 4.932, 5.985], [1.937, 6.441, 5.743], [10.356, 8.62, 14.296], [5.473, 0.71, 6.634], [7.461, 5.719, 11.96], [7.048, 4.171, 8.038], [1.275, 6.343, 12.013], [9.766, 10.467, 7.749], [8.884, 0.292, 10.16], [5.628, 7.915, 9.954], [3.833, 9.673, 9.743], [3.224, 0.686, 9.484], [4.836, 4.072, 9.606], [10.544, 4.545, 10.511], [3.003, 5.303, 5.205], [2.064, 6.485, 7.369], [6.955, 6.073, 16.008], [5.024, 2.879, 12.456], [4.35, 1.524, 10.32], [3.334, 8.077, 14.305], [3.913, 1.186, 6.478], [8.842, 9.204, 10.657], [6.454, 4.121, 9.564], [7.02, 9.996, 14.16], [7.201, 2.435, 14.262], [9.46, 9.825, 6.259], [7.072, 5.356, 10.403], [7.665, 1.368, 8.091], [1.809, 9.397, 6.001], [8.238, 8.098, 9.631], [6.841, 5.403, 6.983], [6.835, 9.361, 8.01], [8.754, 8.88, 16.373], [0.586, 3.039, 10.13], [6.793, 7.977, 8.865], [0.389, 10.054, 5.476], [3.007, 0.001, 5.768], [6.62, 9.918, 12.578], [3.948, 2.685, 5.759], [3.316, 4.318, 9.121], [1.074, 7.456, 8.204], [0.328, 6.162, 5.438], [9.141, 1.09, 8.766], [9.542, 6.713, 6.316], [0.297, 2.186, 11.493], [3.537, 4.511, 7.532], [7.87, 9.139, 11.95], [6.501, 0.837, 11.868], [1.368, 7.585, 9.748], [3.166, 1.264, 7.923], [1.465, 8.93, 7.564], [1.793, 3.076, 19.69], [3.466, 7.627, 11.454], [2.218, 7.992, 5.239], [10.243, 0.934, 17.7], [5.591, 2.017, 11.226], [8.254, 5.712, 6.203], [1.724, 0.622, 10.05], [6.946, 0.243, 7.14], [9.634, 2.157, 16.626], [10.418, 8.206, 23.17], [3.414, 1.708, 21.602], [8.663, 4.112, 23.597], [8.667, 0.298, 22.082], [10.412, 1.711, 21.599], [5.165, 0.298, 22.085], [5.128, 4.596, 17.805], [6.635, 3.597, 18.781], [3.415, 6.956, 21.585], [1.666, 9.35, 23.602], [5.223, 8.18, 19.461], [8.669, 9.355, 23.603], [10.416, 4.429, 21.782], [6.917, 8.207, 23.174], [6.915, 9.683, 21.793], [1.668, 5.544, 22.065], [6.018, 7.223, 15.395], [10.318, 3.356, 17.696], [5.163, 9.354, 23.608], [7.078, 0.395, 17.943], [10.421, 6.957, 21.582], [3.417, 2.962, 23.183], [6.916, 2.965, 23.178], [8.664, 1.669, 23.554], [10.037, 7.309, 16.035], [10.414, 2.963, 23.181], [10.418, 9.683, 21.787], [7.003, 6.059, 17.693], [3.27, 1.779, 19.405], [4.932, 7.028, 13.769], [5.167, 1.667, 23.558], [4.054, 2.94, 17.841], [6.743, 7.08, 19.535], [1.666, 0.297, 22.081], [8.595, 4.364, 18.319], [8.838, 3.056, 19.784], [1.666, 6.908, 23.541], [10.301, 7.08, 19.499], [1.666, 4.106, 23.599], [1.927, 9.331, 14.521], [9.671, 0.455, 13.093], [2.677, 0.57, 15.106], [6.916, 4.43, 21.777], [8.669, 6.914, 23.536], [6.911, 1.709, 21.598], [3.418, 4.427, 21.785], [3.531, 6.988, 19.363], [8.667, 5.547, 22.063], [1.607, 0.494, 19.864], [5.168, 4.111, 23.599], [8.669, 5.736, 19.937], [3.416, 8.205, 23.173], [8.73, 0.522, 19.948], [8.792, 9.834, 18.207], [1.662, 1.664, 23.555], [5.176, 5.585, 19.849], [2.73, 0.863, 17.629], [5.162, 1.055, 19.917], [6.918, 6.96, 21.584], [6.16, 4.626, 15.922], [9.926, 6.209, 17.746], [2.814, 8.704, 18.653], [4.646, 5.14, 13.828], [3.769, 5.983, 17.698], [5.17, 6.913, 23.536], [0.884, 5.966, 15.332], [7.034, 1.75, 19.497], [3.416, 9.681, 21.789], [10.628, 8.932, 18.792], [8.321, 8.261, 19.308], [5.166, 5.546, 22.064], [10.626, 2.084, 19.51], [1.838, 10.158, 12.671], [0.926, 4.296, 14.871], [8.112, 2.682, 16.968], [1.613, 6.261, 19.87], [6.488, 6.858, 12.506], [0.641, 0.202, 11.558], [4.891, 2.267, 15.306], [1.213, 8.891, 16.425], [9.049, 6.178, 11.948], [1.66, 9.787, 18.025], [5.757, 3.611, 13.965], [10.167, 2.937, 15.228], [9.031, 9.893, 14.44], [10.352, 9.055, 11.144], [6.706, 1.125, 15.868], [2.109, 3.27, 9.521], [8.464, 6.14, 15.461], [7.371, 4.384, 12.88], [9.032, 0.83, 15.585], [5.18, 9.201, 12.24], [9.062, 2.636, 13.208], [3.256, 1.975, 16.078], [2.388, 3.438, 15.413]]}, "notes_on_the_results": {"known_limit": "Where our DFT code holds a lanthanide's 4f shell in the core, it uses pslibrary's PAW files with an added f projector. That projector was set by agreement with VASP, so a repeat in VASP isn't wholly independent. "}, "run_times": ["melt and quench of 2 cells with the learned potential PET-MAD, 64 runs (167 atoms): 2,082 to 5,155 s each on 4 vCPUs (AMD EPYC, Intel Xeon).", "r²SCAN relaxation in our DFT code, 128 runs (167 atoms): 120 to 1,335 s each on 16 vCPUs (AMD EPYC, Intel Xeon).", "HSE06 single point in our DFT code, 4 runs (167 atoms): 457 to 1,070 s each on 16 vCPUs (AMD EPYC, Intel Xeon)."]}